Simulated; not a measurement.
{"formula": "Mn21Si2C6", "space_group": "R3", "property": "Bader charges", "method": {"name": "r²SCAN, with Bader's analysis of the density", "program": "our DFT code", "known_error": "In our tests on over 100 crystals, our DFT code's and VASP's mean charges of an element differed by 0.01 e in the median, and by about 0.3 e at most, in perchlorates, where our DFT code's match a calculation with all the electrons."}, "notes": ["Sites are numbered by element in the order of the structure's list, and are given only where an element's atoms differ by 0.05 e or more.", "A Bader charge is not an oxidation state: in a salt it's usually smaller, and in an alloy it also counts how the atoms share the space.", "Our own script averages the atoms' charges, and gives any maximum of the density on a bond between two like atoms of a non-metal or metalloid to those atoms.", "Electrons between the atoms, as in an electride, count as an atom's unless the density has a maximum there.", "The remaining notes are on the crystal's structure and ground state.", "r²SCAN can give a metal moments that are too large, or that the real one lacks, and can choose the wrong order.", "r²SCAN's large moments on Mn made several metals' volumes over 5% too large in our tests."], "caution": "The crystal's structure or ground state is in some doubt; see the notes after the results.", "values": {"mean_charges_e": {"Mn": 0.46, "Si": -0.3, "C": -1.5}, "charges_of_unlike_sites_e": {"Mn1": 0.45, "Mn2": 0.41, "Mn3": 0.25, "Mn4": 0.48, "Mn5": 0.46, "Mn6": 0.57, "Mn7": 0.46, "Mn8": 0.52, "Mn9": 0.36, "Si1": -0.33, "Si2": -0.27}, "mean_basin_volumes_Å3": {"Mn": 10.2, "Si": 15.1, "C": 9.5}}, "structure": {"cell": {"a": 7.491, "c": 18.651}, "sites": [["Mn", "3a", 0, 0, 0], ["Mn", "3a", 0, 0, 0.2312], ["Mn", "3a", 0, 0, 0.6132], ["Mn", "9b", 0.0028, 0.6738, 0.95], ["Mn", "9b", 0.0132, 0.3373, 0.9482], ["Mn", "9b", 0.0183, 0.509, 0.7419], ["Mn", "9b", 0.0949, 0.5523, 0.1685], ["Mn", "9b", 0.1793, 0.3597, 0.8224], ["Mn", "9b", 0.2158, 0.4493, 0.3951], ["Si", "3a", 0, 0, 0.3587], ["Si", "3a", 0, 0, 0.8628], ["C", "9b", 0.0414, 0.5198, 0.8547], ["C", "9b", 0.183, 0.8115, 0.7113]], "relaxed_in": "r²SCAN", "starting_structure": "a calculated one from the Alexandria database"}, "ground_state": {"method": "r²SCAN", "program": "our DFT code", "energy_above_hull_meV_per_atom": 139, "magnetic_order": "ferrimagnetic", "kind_of_order_is_decided_in_this_method": false}, "notes_on_the_results": {"notes": ["The remaining notes are on the crystal's structure and ground state.", "The crystal's relaxation began in space group Fm-3m with 29 atoms in the primitive cell, and didn't keep that symmetry.", "The magnetic order is undecided, since the runs disagree on how the lowest states rank."]}, "run_times": {"this_property": ["Our DFT code, r²SCAN single point with Bader charges (29 atoms, 324 k-points, spin-polarised): 4.9 min on 16 vCPUs (Intel Xeon)."]}}